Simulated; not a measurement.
{"formula": "Ba4Cu2O7", "space_group": "P2_1/c", "property": "surface energy and band edges", "of": {"face": "(1 0 0)", "termination": "Ba2O2, with Cu2O3 at 1.86 Å beneath it as cut"}, "method": {"name": "r²SCAN on a slab, with HSE06 for the band edges that are marked so", "program": "dft", "known_error": "In our tests on ten faces, ionisation energies were on average 0.4 eV off in HSE06 and 0.8 in r²SCAN, and up to 1.1 and 1.7 too low (MgO), and seven faces' affinities 0.3 and 0.4 eV off on average, and up to 0.9 and 1.2; the surface energy is untested."}, "notes": ["The cut breaks 12.3 Ba–O (2.69 Å) bonds per nm², for the two new faces together.", "The slab is bare and stoichiometric. A learned potential (PET-OMat) chose its cut and starting positions, from which r²SCAN relaxed it, with its middle held. A reconstruction may have been missed.", "The remaining notes are on the crystal's structure and ground state.", "In our tests on oxides and fluorides of Cu or Ag that is beyond divalent, the gap in r²SCAN was typically 45 to 65% narrower than HSE06's, which may itself be too wide."], "values": {"surface_energy_J_per_m2": 0.45, "ionisation_energy_eV": 3.02, "electron_affinity_eV": 1.97, "ionisation_energy_hse06_eV": 3.71, "electron_affinity_hse06_eV": 1.55, "gap_at_face_eV": 1.05, "tensile_surface_stress_averaged_over_directions_N_per_m": 1.8, "outer_atoms_move_out_from_slab_middle_A": {"Ba": 0.0, "O": -0.01}}, "structure": {"cell": {"a": 7.016, "b": 5.73, "c": 11.353, "beta": 113.91}, "sites": [["Ba", "4e", 0.2869, 0.2407, 0.9387], ["Ba", "4e", 0.2871, 0.7361, 0.7051], ["Cu", "4e", 0.0002, 0.7451, 0.3838], ["O", "2a", 0, 0, 0], ["O", "4e", -0.0001, 0.0201, 0.7232], ["O", "4e", 0.2938, 0.2399, 0.6851], ["O", "4e", 0.2943, 0.743, 0.9616]], "relaxed_in": "r²SCAN", "starting_structure": "a guess, made by putting other elements into another crystal's structure, and relaxing or resizing it with learned potentials", "slab": {"atoms": 78, "thickness_A": 19.2, "surface_cell": {"a": 5.73, "b": 11.35, "gamma": 90.0}}}, "ground_state": {"method": "r²SCAN", "program": "dft", "energy_above_hull_meV_per_atom": 0, "magnetic_order": "none"}, "run_times": {"this_property": ["The learned potential PET-OMat, first guess at the structure, which DFT may not use (26 atoms): 10 s on 4 vCPUs (AMD EPYC).", "The learned potential PET-OMat, screening and relaxations of candidate slabs, 4 runs: from 70 s (at most 128 atoms, 1 face) to 6.2 min (at most 128 atoms, 15 faces) on 16 vCPUs (AMD EPYC), summing to 11 min.", "r²SCAN relaxation in a fixed cell, 6 runs (cell with vacuum): from 26 s (26 atoms, 9 k-points, 5 steps) to 2.3 min (78 atoms, 12 k-points, 5 steps) on 16 vCPUs (AMD EPYC), summing to 5.8 min.", "r²SCAN single point, 10 runs: from 12 s (26 atoms, 75 k-points) to 82 s (78 atoms, 15 k-points, cell with vacuum) on 16 vCPUs (AMD EPYC), summing to 5.9 min.", "r²SCAN single point, 2 runs (26 atoms): 24 s (32 k-points) and 36 s (9 k-points, cell with vacuum) on 4 vCPUs (AMD EPYC).", "r²SCAN single point with band energies, 3 runs (cell with vacuum): from 81 s (78 atoms, 8 k-points, bands at 18 k-points) to 2.8 min (78 atoms, 15 k-points, bands at 18 k-points) on 16 vCPUs (AMD EPYC), summing to 6.2 min.", "r²SCAN single point with band energies, 2 runs (26 atoms, bands at 1 k-point): 16 s (18 k-points) and 25 s (36 k-points) on 4 vCPUs (AMD EPYC).", "HSE06 single point with band energies (26 atoms, 36 k-points, bands at 4 k-points): 34 s on 32 vCPUs (AMD EPYC).", "HSE06 single point, 3 runs (cell with vacuum): from 7.5 min (26 atoms, 9 k-points) to 2.6 h (52 atoms, 6 k-points) on 16 vCPUs (AMD EPYC), summing to 4.4 h.", "Together these used 78 vCPU-hours.", "These runs were for 3 cuts of its faces together."]}}